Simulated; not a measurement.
{"formula": "AlSb", "space_group": "F-43m", "property": "a dopant's or impurity's charge states, levels and formation energy", "of": {"defect": "interstitial H"}, "series": ["Guests between the atoms in AlSb (F-43m)", "H between the atoms in different crystals"], "results": {"r²SCAN+rVV10": {"method": {"name": "r²SCAN+rVV10 supercell at one k-point, searched from several starting structures in PBEsol, corrected for its size, and set against HSE06's band edges, with the energies of the states that are stable or nearly so from a larger supercell of 128 atoms at four k-points", "program": "VASP 6.6.1 for the supercells and the alignment of the band edges, and our DFT code for the host's permittivities, gap in HSE06 and competing phases, with our own scripts for the search, the relaxations and the size correction", "known_error": "As it's run here, 10 levels of interstitial hydrogen were 0.07 eV from measured ones on average, or 25% of their mean depth, and mostly too deep. The tests of the method as it's run here weren't blind: the calculation, and our rules for which values count, were refined after results on those cases had been seen, though nothing was fitted to them. With earlier builds and no larger supercell, a blind test passed our mark on hydrogen in eight semiconductors, whose depths were 0.07 eV from measured ones on average (17% of the mean depth). Formation energies were checked only for 8 interstitial 3d metals in Si, and were 0.43 eV (16%) from measured ones on average, and mostly too low.", "formation_energies": "They are VASP's, all raised by 0.04 eV, which is our DFT code's difference from it on single points at a charge of −1, each with its own elements. That is because VASP's PAW files here are lighter."}, "values": {"host_band_gap_in_HSE06_eV": 1.76, "stable_charges": [1, -1], "transition_levels": [{"charges": "+1/-1", "above_valence_band_eV": 0.66, "below_conduction_band_eV": 1.1}], "formation_energy_with_fermi_level_at_valence_band_top_eV": {"+1": 1.33, "0": 2.49, "-1": 2.65}, "formation_energy_with_fermi_level_in_mid_gap_eV": 1.77, "growth_for_these_energies": {"favours_the_defect": "most", "chemical_potentials_from_elements_at_0_K_eV": {"H": -0.71}, "in_equilibrium_with": ["H₂ gas at 1000 K and 1 bar"]}}, "bader_charges": {"method": "Bader's partition of r²SCAN+rVV10's density in our DFT code, on VASP's structures and spins, in units of e. They are usually much smaller than formal charges.", "by_the_cell's_charge": {"+1": {"guest": -0.57, "nearest_neighbours": [{"element": "Al", "count": 1, "mean_charge": 1.87, "in_the_perfect_crystal": 1.84}, {"element": "Sb", "count": 1, "mean_charge": -0.89, "in_the_perfect_crystal": -1.84}]}, "−1": {"guest": -0.84, "nearest_neighbours": [{"element": "Al", "count": 2, "mean_charge": 1.92, "in_the_perfect_crystal": 1.84}]}}}, "second_code": {"method": "Our DFT code repeated the stable states in r²SCAN+rVV10 as single points on VASP's structures and spins, with its own PAW files and its own energies of the elements. It then searched each for a lower electronic state, with the spin free and the atoms held. The structures, the band edges, any change in a larger supercell and any hydrogen-like estimate are taken from the first calculation, so those aren't checked.", "levels_above_valence_band": {"(+1/−1)": {"VASP_eV": 0.66, "dft_eV": 0.69, "difference_as_percent_of_the_gap": 1.5}}, "formation_energy_from_the_elements_in_mid_gap": {"VASP_eV": 1.02, "dft_eV": 1.06, "difference_as_percent": 3.6}, "search_by_charge": {"+1": "It found no state more than 0.05 eV lower.", "−1": "It found no state more than 0.05 eV lower."}}}, "HSE06": {"method": {"name": "HSE06 supercell at one k-point, with the atoms relaxed from where r²SCAN+rVV10 left them after a search in PBEsol, and corrected for its size, with r²SCAN+rVV10's changes of energy in a larger supercell of 128 atoms at four k-points", "program": "Our DFT code, after the semilocal runs in VASP 6.6.1, with our own scripts for the search, the relaxations and the size correction", "known_error": "As it's run here, 10 levels of interstitial hydrogen were 0.06 eV from measured ones on average, or 23% of their mean depth. The tests of the method as it's run here weren't blind: the calculation, and our rules for which values count, were refined after results on those cases had been seen, though nothing was fitted to them. With an earlier build of VASP, no larger supercell and the atoms held, a blind test passed our mark on hydrogen in eight semiconductors, whose depths were 0.09 eV from measured ones on average (20% of the mean depth)."}, "values": {"host_band_gap_eV": 1.76, "stable_charges": [1, -1], "transition_levels": [{"charges": "+1/-1", "above_valence_band_eV": 0.65, "below_conduction_band_eV": 1.11}]}}, "DD-RSH-CAM": {"method": {"name": "DD-RSH-CAM supercell at one k-point, with the atoms relaxed from where r²SCAN+rVV10 left them after a search in PBEsol, and corrected for its size, with r²SCAN+rVV10's changes of energy in a larger supercell of 128 atoms at four k-points", "program": "Our DFT code, after the semilocal runs in VASP 6.6.1, with our own scripts for the search, the relaxations and the size correction", "known_error": "As it's run here, 10 levels of interstitial hydrogen were 0.18 eV from measured ones on average, or 67% of their mean depth, and mostly too deep. We count that as a miss. The tests of the method as it's run here weren't blind: the calculation, and our rules for which values count, were refined after results on those cases had been seen, though nothing was fitted to them. With an earlier build of VASP, no larger supercell and the atoms held, a blind test passed our mark on hydrogen in eight semiconductors, whose depths were 0.13 eV from measured ones on average (29% of the mean depth)."}, "values": {"host_band_gap_eV": 1.79, "stable_charges": [1, -1], "transition_levels": [{"charges": "+1/-1", "above_valence_band_eV": 0.67, "below_conduction_band_eV": 1.12}]}}}, "formation_energy_from_the_elements_in_mid_gap": {"about": "The guest comes from its element at 0 K, and any atom that it replaces returns to its own, so no compound limits their chemical potentials. The Fermi level is in the middle of HSE06's gap, and each method has its own lowest charge there. The elements have r²SCAN's structures and magnetic orders in each method, but for weak moments and moves worth under 0.05 eV, and any change that r²SCAN found in a larger supercell is added in each. Unless it's noted otherwise, the r²SCAN and rev-vdW-DF2 values are VASP's, shifted by our DFT code's difference from it on single points in r²SCAN. The HSE06 value comes from the same code and supercells as its levels, with no dispersion forces. The rev-vdW-DF2 value comes from single points in VASP on r²SCAN's structures and spins, at each charge within 0.5 eV of the lowest in r²SCAN. HSE06's and rev-vdW-DF2's formation energies haven't been checked against measurements.", "r²SCAN+rVV10": {"program": "VASP, shifted towards our DFT code", "charge": -1, "energy_eV": 1.06}, "HSE06": {"program": "our DFT code", "charge": -1, "energy_eV": 1.09, "by_charge_with_fermi_level_at_valence_band_top_eV": {"+1": 0.67, "−1": 1.97}}, "rev-vdW-DF2": {"program": "VASP, shifted towards our DFT code", "charge": -1, "energy_eV": 0.91}, "agreement": {"on_the_sign": "they agree", "spread_eV": 0.18, "spread_as_percent_of_the_mean_size": 18}}, "explaining_quantities": {"about": "These are for the first supercell, and the charges that came out stable, except those whose energy is only an estimate. Each functional relaxes from the last one's structure, and stops once it's predicted to gain under 8 meV more (16 in r²SCAN, after its first step), so distances may be a few hundredths of an Å off its own minimum, or still the last one's. One k-point can split bonds that should be equal, by as much as 6% for a soft centre in a narrow gap, and so a splitting of that size doesn't show a real distortion. A guest's move off its site may be false too. Orbitals are Kohn–Sham ones at the supercell's one k-point, which misses the band edges, and count from that functional's own valence-band top with no correction for the cell's charge, so they aren't transition levels. The nearest atoms needn't all be bonded.", "host_band_edges_on_r²SCAN+rVV10's_structure_with_the_mean_potentials_aligned": {"r²SCAN+rVV10": {"valence_band_top_eV": 0.0, "conduction_band_bottom_eV": 1.42}, "HSE06": {"valence_band_top_eV": -0.26, "conduction_band_bottom_eV": 1.49}}, "host_static_permittivity_in_r²SCAN_principal_values": [11.5, 11.5, 11.5], "r²SCAN+rVV10": {"moments_and_shares": "within VASP's atomic spheres", "by_charge": {"+1": {"nearest_atoms_Å": {"Al": [1.75, 3.32], "Sb": [1.75, 3.18]}, "largest_move_of_a_host_atom_Å": 0.38, "the_cell's_moment_μB": 0, "highest_filled_orbital": {"eV": -0.18, "percent_on_the_guest": 0}, "lowest_empty_orbital": {"eV": 1.24, "percent_on_the_guest": 6}}, "-1": {"nearest_atoms_Å": {"Al": [1.77, 1.85, 3.07], "Sb": [2.92]}, "largest_move_of_a_host_atom_Å": 0.71, "the_cell's_moment_μB": 0, "highest_filled_orbital": {"eV": -0.07, "percent_on_the_guest": 0}, "lowest_empty_orbital": {"eV": 1.78, "percent_on_the_guest": 0}}}}, "HSE06": {"moments_and_shares": "Hirshfeld's and Voronoi's, in our DFT code", "by_charge": {"+1": {"nearest_atoms_Å": {"Sb": [1.77, 3.2], "Al": [1.79, 3.33]}, "largest_move_of_a_host_atom_Å": 0.4, "the_cell's_moment_μB": 0, "highest_filled_orbital": {"eV": -0.23, "percent_on_the_guest": 0}, "lowest_empty_orbital": {"eV": 1.63, "percent_on_the_guest": 13}}, "-1": {"nearest_atoms_Å": {"Al": [1.81, 1.87, 3.01], "Sb": [2.99]}, "largest_move_of_a_host_atom_Å": 0.7, "the_cell's_moment_μB": 0, "highest_filled_orbital": {"eV": -0.12, "percent_on_the_guest": 0}, "lowest_empty_orbital": {"eV": 2.12, "percent_on_the_guest": 1}}}}, "DD-RSH-CAM": {"moments_and_shares": "Hirshfeld's and Voronoi's, in our DFT code", "by_charge": {"+1": {"nearest_atoms_Å": {"Al": [1.78, 3.33], "Sb": [1.8, 3.17]}, "largest_move_of_a_host_atom_Å": 0.42, "the_cell's_moment_μB": 0, "highest_filled_orbital": {"eV": -0.23, "percent_on_the_guest": 0}, "lowest_empty_orbital": {"eV": 1.66, "percent_on_the_guest": 13}}, "-1": {"nearest_atoms_Å": {"Al": [1.8, 1.86, 3.02], "Sb": [2.99]}, "largest_move_of_a_host_atom_Å": 0.7, "the_cell's_moment_μB": 0, "highest_filled_orbital": {"eV": -0.12, "percent_on_the_guest": 0}, "lowest_empty_orbital": {"eV": 2.15, "percent_on_the_guest": 1}}}}}, "structure": {"host": {"relaxed_in": "r²SCAN+rVV10", "relaxed_by": "our DFT code", "cell": {"a": 6.158}, "sites": [["Al", "4a", 0, 0, 0], ["Sb", "4c", 0.25, 0.25, 0.25]], "starting_structure": "a measured one from the Crystallography Open Database"}, "defect_in_r²SCAN+rVV10": {"supercell_vectors_Å": [[9.237, 0.0, -9.237], [0.0, 9.237, -9.237], [9.237, 9.237, 0.0]], "the_16_nearest_atoms_from_the_guest_by_charge_Å": {"+1": [["Al", -1.3, 0.82, 0.85], ["Sb", 0.65, -1.19, -1.11], ["Sb", 0.45, 2.2, 2.26], ["Al", 2.05, 0.6, -2.55], ["Al", 2.05, -2.6, 0.69], ["Sb", -2.68, 2.13, -0.96], ["Sb", -2.65, -1.0, 2.16], ["Al", -1.25, -2.53, -2.48], ["Sb", 3.48, 2.11, -0.89], ["Al", 1.96, 3.68, 0.63], ["Sb", 3.49, -0.95, 2.17], ["Al", 1.96, 0.56, 3.74], ["Sb", 0.41, 2.1, -4.0], ["Al", -1.1, 3.66, -2.46], ["Al", -1.09, -2.51, 3.72], ["Sb", 0.41, -4.06, 2.17]], "-1": [["Al", -1.12, 0.8, -1.12], ["Al", 1.15, 0.87, 1.16], ["Sb", -0.03, 2.92, -0.02], ["Al", 1.59, -2.06, -1.63], ["Al", -1.63, -2.06, 1.59], ["Sb", 3.07, -0.45, -0.11], ["Sb", -0.12, -0.45, 3.08], ["Sb", -3.12, -0.46, 0.07], ["Sb", 0.08, -0.46, -3.13], ["Sb", -0.02, -3.47, -0.02], ["Sb", 2.89, 2.45, 2.89], ["Sb", -2.93, 2.43, -2.93], ["Al", 1.55, 4.31, -1.61], ["Al", -1.61, 4.3, 1.55], ["Al", 4.61, 1.13, -1.58], ["Al", -1.59, 1.13, 4.61]]}}}, "notes": {"on all the methods": ["Charges from +1 to −1 were calculated, in a supercell of 54 atoms whose images lie 13.1 Å apart. There, at one mean-value k-point, away from Γ, VASP relaxed 35 defect structures with PBEsol, and then, with r²SCAN+rVV10, the best at each charge that the defect held. A relaxation stops, often at its first step in the second functional, once it is predicted to gain under 4 meV more in the first or 8 meV in the second (16 after its first step), and that gain is counted. One that runs out of steps may have up to 50 meV left. The size correction (after Kumagai and Oba) uses a static permittivity of 11.5. Of the structures in PBEsol, 20 began from random places, at charges of +1, 0 and −1. Where PBEsol left other forms near the best there, the lowest few were relaxed in r²SCAN+rVV10 too. Last, four in PBEsol began from the best structure of a nearby charge. That stage found no clearly lower state that is counted. Since the first supercell's size can decide between close structures, one more of them, at a charge of +1, was relaxed in r²SCAN+rVV10 in a larger one too. No clearly lower state came of that.", "Only the nearest neighbours are listed, so longer bonds may be left out.", "Every value leaves out spin–orbit coupling, which in r²SCAN+rVV10 narrows the host's gap by 0.21 eV (14%).", "The host was relaxed with its symmetry kept. On a coarser k-mesh that both codes took, VASP's gap with the supercell's PAW files differs from our DFT code's in HSE06 by +0.052 eV (+3.0%), and in DD-RSH-CAM by +0.204 eV (+11.4%). The conduction-band bottom is set by our DFT code's gap, so depths below it from VASP's cells would change by as much against VASP's own.", "DD-RSH-CAM's share of exact exchange comes from the electronic permittivity in r²SCAN, and wasn't made self-consistent. Fitted to the screening in the random-phase approximation on r²SCAN's bands, its inverse range is 1.14 Å⁻¹.", "The search can still miss a lower structure. In 91 settled defects of a random sample, twelve further random starting structures at each charge that they held lowered the least energy at some Fermi level by over 0.1 eV in 11, in r²SCAN's first supercell. The median of those falls was 0.4 eV (17% of the gap), and the largest 1.9 eV. Counting unstable charges too, 27 of 424 states fell by over 0.1 eV. This record's values include no such further random structures.", "To scale any error here, 0.1 eV is 5.7% of this crystal's gap in HSE06. The tests and other runs of ours that the methods' notes cite mostly used earlier builds of the programs."], "on r²SCAN+rVV10": ["Aligned by the mean electrostatic potential, HSE06's valence-band top lies 0.26 eV below r²SCAN+rVV10's, and its conduction-band bottom 0.07 eV above r²SCAN+rVV10's, whose gap is 1.42 eV with the supercell's settings. Unless it is said below, a deep level stays put while those edges move, so its depth changes by that edge's shift.", "With r²SCAN+rVV10, VASP also relaxed the states that are stable or nearly so in a larger supercell, of 128 atoms whose images lie 17.4 Å apart, and corrected them likewise. That changed their energies by +0.03 eV at +1, +0.06 eV at 0 and +0.01 eV at −1. In that cell they and the perfect crystal were last relaxed with four k-points in place of one, which by itself changed their energies by up to 0.05 eV. The results include those changes, while the structures and the relaxation that follows a capture are the first cell's. Any other charge takes the change of the nearest one that was repeated. Counting from the valence-band top, the first cell alone gave (+1/−1) at 0.67 eV.", "The level (+1/−1) takes more than one electron at once (negative U), and there the charge 0 lies 0.50 eV higher.", "At a charge of +1, it has 1 Al at 1.75 Å and 1 Sb at 1.75 Å. At a charge of −1, it has 2 Al at 1.77 to 1.85 Å, and 2 Al atoms have moved 0.6 to 0.7 Å towards it.", "The atoms then move, by 2.9 amu^½ Å in mass-weighted distance, and give 0.34 eV to phonons, so the emission peaks at 0.82 eV. Of that relaxation, 0.03 eV is the correction for the cell's size, mostly for the ions' polarisation beyond it. The motion and its forces are only those within the cell. That makes the band 0.53 eV wide at half its height in the cold, and 0.53 eV at 300 K. The two states' parabolas cross 0.48 eV up, which is the classical barrier to capture without light. Any error in HSE06's gap passes into these energies. That isn't among the levels above, since the state at a charge of 0 misses being stable by 0.50 eV where it comes nearest. In that state, with one unpaired electron and 53% of the atoms' spin on one Sb, it has 1 Al at 1.60 Å. Stiff modes rule the phonons' mean energy, and far softer ones the atoms' motion, so that Huang–Rhys factor can't be trusted. In our tests of an earlier version of this method in GaN, emission peaks were 0.15 to 0.9 eV too low, or 4 to 26% of its gap.", "H₂ is taken as no richer than at 1000 K and 1 bar, and all else is at 0 K.", "The chemical potentials rest on energies at 0 K in r²SCAN+rVV10, by our DFT code, of the elements, the host and any competing phases, each relaxed within its symmetry and searched for lower magnetic states in small cells. Those phases were picked from lists of known and predicted crystals by earlier calculations and learned potentials' estimates, so one may have been missed. Unmeasured cells that seem to be only the host with a little of the guest weren't counted."], "on HSE06": ["Our DFT code then relaxed the perfect cell and three of the defect's structures in HSE06, on the same lattice but without dispersion forces. The perfect cell's atoms hardly moved. The valence-band top is the perfect cell's highest level, moved by HSE06's step from its k-point to the true top, and the gap of 1.8 eV is HSE06's by our DFT code.", "At each structure's end our DFT code searched for a lower electronic state, with the net spin free. The atoms were held in that search, so it can miss a state that is lower only once they have moved. For the states that count it found none more than 0.03 eV lower.", "With r²SCAN+rVV10, VASP also relaxed the states that are stable or nearly so in a larger supercell, of 128 atoms whose images lie 17.4 Å apart, and corrected them likewise. That changed their energies by +0.03 eV at +1, +0.06 eV at 0 and +0.01 eV at −1. In that cell they and the perfect crystal were last relaxed with four k-points in place of one, which by itself changed their energies by up to 0.05 eV. HSE06 wasn't run in that cell, and its energies at those charges are given the same changes. Any other charge takes the change of the nearest one that was repeated.", "As the Fermi level rises through the gap, the defect's charge goes from +1 to −1. (+1/−1) lies 0.65 eV above the valence-band top and 1.11 eV below the conduction-band bottom. It takes more than one electron at once (negative U), and there the charge 0 lies 0.51 eV higher.", "Counting from the valence-band top, the study from r²SCAN+rVV10's energies, in the same gap, has (+1/−1) at 0.66 eV.", "At a charge of +1, it has 1 Sb at 1.77 Å and 1 Al at 1.79 Å. At a charge of −1, it has 2 Al at 1.81 to 1.87 Å.", "The defect's own relaxation in HSE06 gained 0.01 eV at +1, 0.01 eV at 0 and 0.01 eV at −1.", "From H₂ gas at 1000 K and 1 bar, whatever else that would form, H⁺ costs 1.38 eV with the Fermi level at the valence-band top."], "on DD-RSH-CAM": ["Our DFT code then relaxed the perfect cell and three of the defect's structures in DD-RSH-CAM, on the same lattice but without dispersion forces. The perfect cell's atoms hardly moved. The valence-band top is the perfect cell's highest level, moved by DD-RSH-CAM's step from its k-point to the true top, and the gap of 1.8 eV is DD-RSH-CAM's by our DFT code. DD-RSH-CAM's share of exact exchange falls from 100% at short range to 10% at long range, which is the inverse of the crystal's electronic permittivity, and is half way between at 0.4 Å.", "At each structure's end our DFT code searched for a lower electronic state, with the net spin free. The atoms were held in that search, so it can miss a state that is lower only once they have moved. For the states that count it found none more than 0.03 eV lower.", "With r²SCAN+rVV10, VASP also relaxed the states that are stable or nearly so in a larger supercell, of 128 atoms whose images lie 17.4 Å apart, and corrected them likewise. That changed their energies by +0.03 eV at +1, +0.06 eV at 0 and +0.01 eV at −1. In that cell they and the perfect crystal were last relaxed with four k-points in place of one, which by itself changed their energies by up to 0.05 eV. DD-RSH-CAM wasn't run in that cell, and its energies at those charges are given the same changes. Any other charge takes the change of the nearest one that was repeated.", "As the Fermi level rises through the gap, the defect's charge goes from +1 to −1. (+1/−1) lies 0.67 eV above the valence-band top and 1.12 eV below the conduction-band bottom. It takes more than one electron at once (negative U), and there the charge 0 lies 0.52 eV higher.", "Counting from the valence-band top, the study from r²SCAN+rVV10's energies, in HSE06's gap of 1.8 eV, has (+1/−1) at 0.66 eV. That puts (+1/−1) 1.10 eV below HSE06's conduction-band bottom.", "At a charge of +1, it has 1 Al at 1.78 Å and 1 Sb at 1.80 Å. At a charge of −1, it has 2 Al at 1.80 to 1.86 Å, and 2 Al atoms have moved 0.6 to 0.7 Å towards it.", "The defect's own relaxation in DD-RSH-CAM gained 0.01 eV at +1, 0.01 eV at 0 and 0.01 eV at −1.", "From H₂ gas at 1000 K and 1 bar, whatever else that would form, H⁺ costs 1.37 eV with the Fermi level at the valence-band top."]}, "run_times": ["HSE06 single point, with a search for lower states, in our DFT code (54 atoms): 14 s on one H200.", "HSE06 relaxation, with a search for lower states, in our DFT code, 4 runs (54 to 55 atoms): 13 to 22 s each on one H200.", "HSE06 band edges of the host in our DFT code (2 atoms): 29 s on 16 vCPUs (Intel Xeon).", "DD-RSH-CAM single point, with a search for lower states, in our DFT code (54 atoms): 17 s on one H200.", "DD-RSH-CAM relaxation, with a search for lower states, in our DFT code, 4 runs (54 to 55 atoms): 11 to 24 s each on one H200.", "DD-RSH-CAM band edges of the host in our DFT code (2 atoms): 36 s on 16 vCPUs (Intel Xeon).", "HSE06 single point of a reference in our DFT code (2 atoms): 5 s on 8 vCPUs (AMD EPYC).", "DD-RSH-CAM single point of a reference in our DFT code (2 atoms): 11 s on 8 vCPUs (Intel Xeon).", "r²SCAN+rVV10 single point, with a search for lower states, in our DFT code, 3 runs (54 to 55 atoms): 73 to 113 s each on 8 vCPUs (Intel Xeon).", "r²SCAN+rVV10 single point of a reference in our DFT code (2 atoms): 4 s on 8 vCPUs (AMD EPYC)."]}